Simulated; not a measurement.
{"material": "amorphous SiO₂/largely crystalline HfO₂ with an oxide layer of 50% Al and 50% W", "family": "dipole layers between amorphous silica and largely crystalline hafnia", "design": {"dopant": "Al", "codopant": "W", "share": 50}, "added_cations_1e14_per_cm2": {"Al": 3.63, "W": 3.63}, "method": "Learned potentials made this structure. NEP89 quenched the two films, and PET-MAD relaxed them, and then, with every mass set to 25 u, melted the middle of the stack at 5000 K, held it at 3200 K for 4.5 ps, cooled it to 1400 K in 9 ps and then to 100 K, and relaxed it. r²SCAN at 500 eV (PAW, Γ point, dipole correction) then relaxed it for up to 12 steps, towards 0.12 eV/Å. Atoms tagged 0 stayed where the potentials put them, and those tagged 2 moved as one body. The undoped stacks' and crystalline oxides' values were calculated beforehand in the DFT code, with the same PAW files. A threshold shift is the vacuum step of a blank, which is the same stack with a layer of HfO₂, less this stack's.", "check_against_measurements": "This method missed its check: for six elements, differences between mean shifts were 0.32 V off, where 0.25 was allowed and predicting no change gives 0.44. That supports a large change's direction, and not its size. The other quantities are unchecked. Measured with Al alone, in other stacks: +40 mV for each 10¹⁴/cm² (Suarez-Segovia et al., IEEE Electron Device Letters), and +0.12 V for 0.56 nm of its oxide (Zheng et al., IEEE Transactions on Electron Devices, 2022). No measured shift was compared for W.", "limits": "There is no silicon channel, gate metal or fixed charge, and the layer was put at the interface by hand. The potentials have no explicit long-range electrostatics. PET-MAD's energies favour large dipoles more than r²SCAN's do, so it probably exaggerates differences between layers. The slab's free faces can set its gap. The melt's height is fixed by an assumed volume for each oxide, which the added thickness mostly repeats.", "note": "This is one small glass. Its step scatters from glass to glass by 0.6 to 1.2 V, depending on the layer, so only the mean of many is a prediction. A state's shares are as the DFT code divides it among the atoms, and another division would give other shares.", "zero_of_the_shifts": "The blank only adds HfO₂ to HfO₂, which should shift nothing, yet its vacuum step lies 0.26 ± 0.05 V from that of the stack with no layer, for an unknown cause. So the zero of these shifts is unsure by about that much, and those from the blank were mostly more negative than the measured ones.", "threshold_shift_of_all_cells_V": {"mean": 0.095, "standard_error": 0.073, "cells": 124, "mean_from_the_stack_with_no_layer": 0.362}, "left_out_of_the_mean_because": "the gap was under 0.2 eV", "r2SCAN": {"vacuum_step_hafnia_less_silica_eV": -3.967, "slab_gap_eV": 0.034, "highest_filled_state_shares": {"O": 0.94, "Si": 0.06, "Hf": 0.0, "Al": 0.0, "W": 0.01}, "lowest_empty_state_shares": {"O": 0.41, "Si": 0.0, "Hf": 0.04, "Al": 0.0, "W": 0.55}, "threshold_shift_V": 2.677, "largest_force_left_eV_per_angstrom": 0.06, "dopants": {"Al": {"effective_coordination_number": 4.14, "oxygen_bond_angstrom": 1.799, "share_of_its_oxygens_on_Si": 0.64, "share_of_its_oxygens_on_Hf": 0.43}, "W": {"effective_coordination_number": 4.72, "oxygen_bond_angstrom": 1.863, "share_of_its_oxygens_on_Si": 0.17, "share_of_its_oxygens_on_Hf": 0.61}}, "Si_O_Si_bridges": 41, "oxygens_on_one_Si": 14, "O_O_bonds": 0}, "structure_from_the_learned_potentials": {"cell_angstrom": [10.5, 10.5, 30.0], "elements": "O Si O Si O O O Si Si Si Si O O O O O O O Si O O O O O O O O Si Si O O O Si Si Si Si O O O O O Si O Si Si O O Si O O O Si Si Si O O Si O O O O O O O O O O Si Si O O Si O O O Hf Hf O O O O Hf Hf O O Hf O O O Hf Hf O Hf O O O O O O Hf Hf Hf O Hf Hf O O O O O O O O O Hf Hf Hf O O O O Hf Hf O O O Hf O O Hf O Hf Hf O Hf O O O O Hf O O O O Al O W O O O O Al W O W W O Al O O O O O Al O O O O O O", "tags": "00011100100010000111001100100010110000110000111000011111110011111011111012211122112222122111112111222211121111111112222122222211112121212212222211111111111111111111111111", "positions_angstrom": [[5.39, 8.342, 5.986], [2.246, 3.444, 6.07], [2.34, 6.485, 8.054], [3.794, 7.751, 11.177], [9.078, 5.391, 10.766], [5.945, 7.444, 13.076], [1.194, 2.421, 5.353], [0.856, 8.887, 6.569], [7.798, 4.565, 10.266], [4.861, 2.137, 6.685], [2.404, 6.354, 6.425], [0.125, 1.775, 7.678], [9.87, 9.354, 10.431], [1.341, 10.381, 6.131], [5.27, 7.155, 8.302], [6.27, 3.005, 6.697], [5.158, 4.375, 8.545], [3.524, 3.198, 10.543], [2.397, 2.206, 11.249], [4.219, 6.23, 11.602], [3.773, 2.955, 5.778], [7.704, 4.504, 8.58], [7.483, 3.077, 14.6], [2.35, 5.239, 13.925], [3.962, 6.274, 6.056], [1.108, 8.76, 8.166], [2.456, 7.86, 10.325], [6.443, 4.4, 7.549], [5.823, 9.786, 6.6], [7.312, 9.922, 6.011], [7.684, 0.398, 10.511], [1.628, 7.661, 5.83], [2.32, 6.412, 15.059], [7.102, 1.786, 11.03], [0.986, 2.712, 8.658], [5.941, 8.342, 9.158], [6.418, 5.698, 6.557], [5.719, 9.681, 8.229], [3.551, 8.62, 12.522], [9.969, 9.171, 15.806], [4.353, 1.982, 8.236], [0.433, 1.247, 6.174], [5.031, 0.62, 6.126], [8.786, 10.09, 6.564], [0.052, 8.561, 14.35], [5.046, 8.469, 10.479], [9.336, 7.795, 13.636], [1.553, 7.498, 9.068], [9.752, 8.802, 6.301], [9.444, 0.815, 5.712], [1.853, 4.984, 5.735], [1.274, 4.573, 12.853], [0.078, 5.269, 10.206], [5.712, 6.07, 12.252], [1.069, 9.559, 13.682], [2.843, 0.847, 11.965], [6.964, 1.562, 14.144], [5.852, 2.306, 10.193], [0.121, 3.906, 9.305], [8.699, 10.322, 8.179], [7.502, 8.383, 9.548], [6.594, 5.379, 11.069], [3.526, 7.446, 14.891], [0.248, 6.641, 9.41], [1.484, 1.86, 9.944], [2.088, 3.343, 7.669], [1.174, 5.331, 11.41], [8.522, 9.716, 9.699], [4.666, 3.038, 9.406], [8.078, 3.081, 10.888], [3.679, 3.977, 20.977], [5.295, 6.881, 6.7], [5.802, 8.897, 15.671], [7.744, 0.524, 24.643], [7.416, 9.274, 22.83], [4.923, 5.71, 20.507], [3.921, 9.77, 16.406], [3.651, 0.776, 20.058], [10.185, 0.528, 24.592], [4.888, 9.28, 22.634], [2.306, 6.051, 16.641], [2.31, 4.083, 19.458], [1.054, 4.023, 23.119], [2.493, 4.022, 24.645], [4.934, 7.528, 24.592], [8.89, 5.774, 24.219], [6.381, 2.144, 18.954], [7.744, 4.023, 24.647], [2.167, 2.273, 22.831], [5.018, 2.21, 17.181], [10.106, 5.633, 20.456], [0.779, 7.093, 14.854], [10.131, 2.233, 20.421], [2.802, 8.891, 19.7], [2.494, 0.522, 24.645], [0.089, 10.106, 18.611], [4.241, 7.913, 17.5], [5.994, 0.459, 20.946], [7.416, 2.275, 22.832], [3.639, 5.773, 24.22], [3.64, 9.272, 24.219], [6.304, 4.025, 23.12], [0.288, 7.551, 20.894], [2.188, 7.289, 18.201], [10.032, 9.456, 20.556], [2.166, 9.274, 22.83], [0.902, 4.012, 21.008], [4.027, 3.201, 18.649], [7.856, 7.858, 17.163], [8.903, 3.869, 20.802], [1.298, 2.287, 19.081], [9.008, 2.707, 18.665], [8.138, 10.458, 17.316], [5.868, 4.985, 13.543], [4.866, 2.34, 20.447], [1.053, 0.524, 23.119], [8.89, 2.274, 24.22], [10.185, 4.029, 24.589], [10.139, 2.281, 22.635], [8.536, 5.598, 19.13], [7.745, 7.523, 24.644], [1.054, 7.524, 23.117], [8.889, 9.273, 24.219], [2.494, 7.522, 24.643], [10.138, 9.283, 22.633], [10.138, 5.782, 22.634], [4.607, 9.317, 20.522], [8.754, 0.678, 20.478], [7.868, 0.32, 14.594], [2.072, 0.299, 18.796], [2.166, 5.772, 22.83], [7.192, 0.124, 19.156], [6.304, 7.524, 23.119], [0.87, 0.484, 20.944], [6.303, 0.523, 23.118], [5.958, 9.015, 19.068], [7.417, 5.773, 22.833], [10.185, 7.529, 24.59], [0.965, 5.539, 18.997], [3.639, 2.273, 24.221], [4.889, 2.279, 22.636], [4.934, 4.028, 24.592], [4.935, 0.525, 24.591], [4.888, 5.782, 22.635], [4.725, 8.366, 13.983], [0.104, 7.644, 17.91], [6.632, 4.615, 15.143], [5.532, 7.525, 21.084], [5.768, 1.319, 15.275], [5.172, 3.762, 15.888], [3.784, 10.014, 14.459], [9.592, 6.146, 14.172], [7.756, 3.937, 19.064], [5.989, 6.262, 18.756], [6.013, 7.422, 17.418], [9.404, 8.904, 17.526], [5.65, 0.261, 17.408], [6.843, 10.383, 15.981], [7.176, 4.136, 17.378], [3.344, 6.032, 19.392], [3.271, 1.08, 17.199], [1.697, 3.066, 12.46], [2.181, 9.265, 17.275], [2.628, 10.06, 13.074], [8.531, 8.886, 19.361], [6.292, 4.119, 20.565], [6.62, 1.635, 12.589], [5.928, 6.24, 16.106], [10.334, 4.738, 13.558], [8.204, 5.579, 15.1]]}, "structure_after_r2SCAN": {"cell_angstrom": [10.5, 10.5, 30.0], "elements": "O Si O Si O O O Si Si Si Si O O O O O O O Si O O O O O O O O Si Si O O O Si Si Si Si O O O O O Si O Si Si O O Si O O O Si Si Si O O Si O O O O O O O O O O Si Si O O Si O O O Hf Hf O O O O Hf Hf O O Hf O O O Hf Hf O Hf O O O O O O Hf Hf Hf O Hf Hf O O O O O O O O O Hf Hf Hf O O O O Hf Hf O O O Hf O O Hf O Hf Hf O Hf O O O O Hf O O O O Al O W O O O O Al W O W W O Al O O O O O Al O O O O O O", "tags": "00011100100010000111001100100010110000110000111000011111110011111011111012211122112222122111112111222211121111111112222122222211112121212212222211111111111111111111111111", "positions_angstrom": [[5.39, 8.342, 5.986], [2.246, 3.444, 6.07], [2.34, 6.485, 8.054], [3.832, 7.623, 11.1], [9.112, 5.335, 10.811], [5.962, 7.195, 13.025], [1.194, 2.421, 5.353], [0.856, 8.887, 6.569], [7.876, 4.474, 10.234], [4.861, 2.137, 6.685], [2.404, 6.354, 6.425], [0.125, 1.775, 7.678], [9.904, 9.255, 10.404], [1.341, 10.381, 6.131], [5.27, 7.155, 8.302], [6.27, 3.005, 6.697], [5.158, 4.375, 8.545], [3.642, 3.117, 10.581], [2.493, 2.112, 11.202], [4.244, 6.085, 11.466], [3.773, 2.955, 5.778], [7.704, 4.504, 8.58], [7.594, 2.85, 14.494], [2.494, 5.156, 13.806], [3.962, 6.274, 6.056], [1.108, 8.76, 8.166], [2.482, 7.841, 10.308], [6.443, 4.4, 7.549], [5.823, 9.786, 6.6], [7.312, 9.922, 6.011], [7.726, 0.305, 10.501], [1.628, 7.661, 5.83], [2.357, 6.301, 14.938], [7.185, 1.72, 10.935], [0.986, 2.712, 8.658], [5.941, 8.342, 9.158], [6.418, 5.698, 6.557], [5.719, 9.681, 8.229], [3.572, 8.413, 12.49], [9.955, 8.941, 15.592], [4.353, 1.982, 8.236], [0.433, 1.247, 6.174], [5.031, 0.62, 6.126], [8.786, 10.09, 6.564], [0.105, 8.384, 14.132], [5.078, 8.425, 10.502], [9.419, 7.599, 13.394], [1.553, 7.498, 9.068], [9.752, 8.802, 6.301], [9.444, 0.815, 5.712], [1.853, 4.984, 5.735], [1.385, 4.444, 12.795], [0.105, 5.25, 10.213], [5.708, 5.86, 12.159], [1.123, 9.434, 13.555], [2.926, 0.713, 11.854], [7.033, 1.365, 13.99], [5.985, 2.306, 10.071], [0.121, 3.906, 9.305], [8.699, 10.322, 8.179], [7.508, 8.34, 9.516], [6.632, 5.219, 11.017], [3.521, 7.419, 14.887], [0.266, 6.632, 9.451], [1.531, 1.864, 9.924], [2.088, 3.343, 7.669], [1.236, 5.238, 11.388], [8.576, 9.637, 9.671], [4.73, 3.018, 9.388], [8.2, 2.991, 10.846], [3.63, 3.65, 20.747], [5.295, 6.881, 6.7], [5.799, 8.626, 15.489], [7.662, 0.212, 24.402], [7.334, 8.962, 22.589], [4.884, 5.399, 20.261], [3.861, 9.412, 16.207], [3.638, 0.466, 19.789], [10.103, 0.217, 24.352], [4.805, 8.968, 22.393], [2.317, 5.83, 16.485], [2.274, 3.779, 19.225], [0.971, 3.712, 22.878], [2.411, 3.711, 24.404], [4.852, 7.216, 24.351], [8.808, 5.462, 23.978], [6.347, 1.877, 18.68], [7.662, 3.712, 24.406], [2.084, 1.962, 22.59], [4.937, 1.882, 16.924], [10.072, 5.338, 20.209], [0.844, 6.966, 14.695], [10.095, 1.927, 20.171], [2.75, 8.605, 19.52], [2.412, 0.211, 24.404], [0.046, 9.847, 18.382], [4.242, 7.633, 17.413], [5.948, 0.174, 20.716], [7.334, 1.963, 22.591], [3.556, 5.461, 23.979], [3.557, 8.96, 23.978], [6.221, 3.713, 22.879], [0.292, 7.241, 20.67], [2.123, 7.012, 18.055], [10.014, 9.151, 20.308], [2.084, 8.962, 22.59], [0.856, 3.705, 20.772], [3.975, 2.903, 18.416], [7.842, 7.571, 16.956], [8.863, 3.557, 20.566], [1.258, 1.988, 18.856], [8.972, 2.396, 18.435], [8.092, 10.188, 17.108], [5.82, 4.704, 13.404], [4.828, 2.045, 20.186], [0.971, 0.212, 22.878], [8.808, 1.962, 23.98], [10.103, 3.717, 24.348], [10.057, 1.969, 22.394], [8.497, 5.33, 18.954], [7.662, 7.212, 24.403], [0.972, 7.212, 22.876], [8.807, 8.962, 23.978], [2.412, 7.21, 24.402], [10.056, 8.971, 22.392], [10.055, 5.471, 22.393], [4.578, 9.021, 20.277], [8.724, 0.38, 20.277], [7.866, 0.061, 14.399], [2.034, 0.012, 18.549], [2.084, 5.46, 22.589], [7.181, -0.16, 18.941], [6.221, 7.212, 22.878], [0.83, 0.193, 20.729], [6.221, 0.211, 22.877], [5.98, 8.719, 18.879], [7.334, 5.461, 22.592], [10.103, 7.217, 24.349], [0.909, 5.217, 18.755], [3.557, 1.961, 23.98], [4.806, 1.968, 22.395], [4.852, 3.716, 24.351], [4.853, 0.214, 24.35], [4.805, 5.471, 22.394], [4.782, 8.189, 13.865], [0.043, 7.357, 17.719], [6.668, 4.367, 14.969], [5.47, 7.214, 20.857], [5.842, 1.124, 15.129], [5.228, 3.507, 15.755], [3.863, 9.902, 14.314], [9.599, 5.96, 13.952], [7.732, 3.646, 18.843], [5.968, 5.916, 18.565], [5.997, 7.13, 17.243], [9.367, 8.63, 17.282], [5.568, -0.057, 17.202], [6.808, 10.13, 15.769], [7.269, 3.932, 17.153], [3.275, 5.736, 19.222], [3.191, 0.76, 16.959], [1.826, 2.939, 12.453], [2.118, 8.941, 17.1], [2.69, 9.914, 12.937], [8.507, 8.612, 19.154], [6.248, 3.793, 20.37], [6.623, 1.567, 12.475], [5.898, 5.975, 15.917], [10.467, 4.557, 13.551], [8.18, 5.412, 14.843]]}, "run_times": ["melt and quench of 2 cells with the learned potential PET-MAD, 64 runs (170 atoms): 2,884 to 5,459 s each on 4 vCPUs (AMD EPYC).", "r²SCAN relaxation, 127 runs (170 atoms): 126 to 1,342 s each on 16 vCPUs (AMD EPYC, Intel Xeon).", "HSE06 single point, 4 runs (170 atoms): 478 to 1,537 s each on 16 vCPUs (AMD EPYC, Intel Xeon)."]}